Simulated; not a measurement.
{"formula": "MoSi2O6", "space_group": "C2/c", "property": "effective masses", "method": {"name": "r²SCAN+U without spin–orbit coupling or phonons, as the bare bands' conductivity masses, averaged over each edge's carriers at 300 K", "program": "The DFT code and BoltzTraP2 26.3.1"}, "notes": ["A carrier's mass is the harmonic mean over directions.", "The distance to the next band is the least at one k-point, among the states within 0.1 eV of the edge.", "A density-of-states mass is that of one band with both spins which would hold as many carriers.", "The moments are held in their order, which a real crystal may have lost at 300 K. Another order, even of nearly the same energy, can halve or double a heavy mass.", "These masses can depend strongly on the U, and with the same U two codes differed by a quarter in one of our tests. Real carriers in such a crystal may hop as small polarons, which are left out.", "Coordinates of k are in the reciprocal axes of the conventional cell.", "The remaining notes are on the crystal's structure and ground state.", "The gap in r²SCAN+U may be too narrow, but a U on Mo or W can also open a gap in a crystal that is really a metal.", "r²SCAN+U can choose the wrong magnetic order, or give one to a crystal that really has none."], "caution": "Some of these results are doubtful; see the notes after them.", "values": {"electron_mass_mₑ": 9.8, "electron_masses_by_direction_mₑ": {"at 5° from c": 5.5, "along b": 9.8, "at 5° from the normal to the bc plane": 45}, "electron_density_of_states_mass_mₑ": 7.2, "effective_density_of_conduction_states_at_300_K_per_cm3": 4.8e+20, "conduction_bottom_at": "near k = (0, 0.57, 0)", "distance_to_the_next_conduction_band_of_its_spin_eV": 0.2, "distance_to_the_conduction_bottom_of_the_other_spin_eV": 1.22, "hole_mass_mₑ": 4.7, "hole_masses_by_direction_mₑ": {"at 20° from a": 3.3, "along b": 5.4, "at 20° from the normal to the ab plane": 6.8}, "hole_density_of_states_mass_mₑ": 4.2, "effective_density_of_valence_states_at_300_K_per_cm3": 2.1e+20, "valence_top_at": "near k = (0, 0.3, 0)", "distance_to_the_next_valence_band_of_its_spin_eV": 0.1, "distance_to_the_valence_top_of_the_other_spin_eV": 1.75}, "structure": {"cell": {"a": 9.721, "b": 9.066, "c": 5.367, "beta": 110.74}, "sites": [["Mo", "4e", 0, 0.107, 0.25], ["Si", "8f", 0.1939, 0.4188, 0.2473], ["O", "8f", 0.1233, 0.0643, 0.6337], ["O", "8f", 0.1399, 0.2508, 0.2092], ["O", "8f", 0.1386, 0.498, 0.4642]], "relaxed_in": "r²SCAN+U (U = 2.7 eV on Mo)", "starting_structure": "a calculated one from the Alexandria database"}, "ground_state": {"method": "r²SCAN+U", "program": "dft", "energy_above_hull_meV_per_atom": 85, "magnetic_order": "ferromagnetic", "kind_of_order_is_decided_in_this_method": false}, "notes_on_the_results": {"notes": ["The remaining notes are on the crystal's structure and ground state.", "Started from a learned potential's guess instead, DFT relaxes the crystal into another form, with space group C2/c and 11.98 Å³ per atom, which is 5 meV per atom lower.", "Another structure of this formula, one from the Materials Project in space group C2/c too but with its atoms arranged differently, lies 5 meV per atom below the crystal.", "A U works against bonds between atoms of Mo or W, and favours moments in their place: in our tests with r²SCAN, it removed the pairs of MoO₂'s measured structure, and took the real La₂Mo₂O₇ from 9 to 67 meV per atom above the hull. Here such atoms have moments and lie near enough to bond, so those moments, the structure and any gap may be false, and the crystal may seem more stable than it is."], "on_the_method": {"known_error": "We have no test on magnets or on bands as narrow as its electrons' and holes', whose masses depend strongly on the functional and the U, and whose real carriers often hop as small polarons."}}, "run_times": {"this_property": ["r²SCAN+U single point with band energies, 5 runs (18 atoms, 192 k-points, spin-polarised): from 13 s (bands at 1 k-point) to 28 s (bands at 320 k-points) on 16 vCPUs (AMD EPYC), summing to 1.9 min.", "BoltzTraP2, band interpolation and Boltzmann transport (18 atoms, 6 bands, 339 irreducible k-points): 6 s on 4 vCPUs (AMD EPYC).", "Together these used 31 vCPU-minutes."]}}